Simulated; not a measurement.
{"formula": "BaInCrF6", "space_group": "P3m1", "property": "effective masses", "method": {"name": "r²SCAN+U without spin–orbit coupling or phonons, as the bare bands' conductivity masses, averaged over each edge's carriers at 300 K", "program": "The DFT code and BoltzTraP2 26.3.1"}, "notes": ["A carrier's mass is the harmonic mean over directions.", "The distance to the next band is the least at one k-point, among the states within 0.1 eV of the edge.", "A density-of-states mass is that of one band with both spins which would hold as many carriers.", "Spin–orbit coupling on its heavy atoms can change the masses markedly.", "The moments are held in their order, which a real crystal may have lost at 300 K. Another order, even of nearly the same energy, can halve or double a heavy mass.", "These masses can depend strongly on the U, and with the same U two codes differed by a quarter in one of our tests. Real carriers in such a crystal may hop as small polarons, which are left out.", "The remaining notes are on the crystal's structure and ground state.", "In our tests on five chlorides and bromides, the gap in r²SCAN with a U was up to 1.5 eV too narrow. We have tested no fluoride, whose gap may be several eV too narrow.", "r²SCAN+U can choose the wrong magnetic order, or give one to a crystal that really has none."], "caution": "Some of these results are doubtful; see the notes after them.", "values": {"electron_mass_mₑ": 6.0, "electron_masses_by_direction_mₑ": {"in the ab plane": 5.4, "along c": 7.6}, "electron_density_of_states_mass_mₑ": 6.3, "effective_density_of_conduction_states_at_300_K_per_cm3": 3.9e+20, "conduction_bottom_at": "L", "distance_to_the_next_conduction_band_of_its_spin_eV": 0.08, "distance_to_the_conduction_bottom_of_the_other_spin_eV": 0.83, "hole_mass_mₑ": 2.5, "hole_masses_by_direction_mₑ": {"in the ab plane": 2.1, "along c": 3.6}, "hole_density_of_states_mass_mₑ": 2.6, "effective_density_of_valence_states_at_300_K_per_cm3": 1.1e+20, "valence_top_at": "H", "distance_to_the_next_valence_band_of_its_spin_eV": 0.96, "distance_to_the_valence_top_of_the_other_spin_eV": 0.1}, "structure": {"cell": {"a": 5.759, "c": 4.664}, "sites": [["Ba", "1a", 0, 0, 0], ["In", "1b", "1/3", "2/3", 0.4642], ["Cr", "1c", "2/3", "1/3", 0.6825], ["F", "3d", 0.5083, 0.4917, 0.9132], ["F", "3d", 0.8323, 0.1677, 0.4713]], "relaxed_in": "r²SCAN+U (U = 1 eV on Cr)", "starting_structure": "a calculated one from the Alexandria database"}, "ground_state": {"method": "r²SCAN+U", "program": "dft", "energy_above_hull_meV_per_atom": 44, "magnetic_order": "ferromagnetic", "kind_of_order_is_decided_in_this_method": false}, "notes_on_the_results": {"notes": ["The remaining notes are on the crystal's structure and ground state.", "The magnetic order is undecided, since the lowest states are too close to rank with confidence.", "The gap depends on the order: in r²SCAN+U and on the same k-points, another state, with opposed spins and no net moment, has a gap that is 0.14 eV wider."], "on_the_method": {"known_error": "We have no test on magnets or on bands as narrow as its electrons', whose masses depend strongly on the functional and the U, and whose real carriers often hop as small polarons."}}, "run_times": {"this_property": ["r²SCAN+U single point with band energies, 4 runs (9 atoms, 384 k-points, spin-polarised): from 14 s (bands at 56 k-points) to 35 s (bands at 320 k-points) on 16 vCPUs (AMD EPYC), summing to 1.7 min.", "BoltzTraP2, band interpolation and Boltzmann transport (9 atoms, 4 bands, 243 irreducible k-points): 4 s on 4 vCPUs (AMD EPYC).", "Together these used 27 vCPU-minutes."]}}